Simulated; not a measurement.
{"series": "Gases in amorphous sp²-bonded BN", "what_changes": "the gas", "about": "These values are gathered from the members' own records, and the series may have further members that aren't given here. A pair of members is compared in the methods that have both. The methods disagree on it if two put it in opposite orders, each by more than any stated margin, and it's otherwise too close to tell if one is within that margin. Signs are counted likewise. A percentage is null where the mean size is within the margin. Agreement between methods doesn't show that they're right.", "quantities": [{"quantity": "the energy of solution at the lowest site, above the free gas, in eV", "methods_and_checks": ["Plane-wave PAW DFT in VASP 6.6.1, at Γ, as medians over up to five periodic amorphous cells of about 100 to 150 atoms, each with one whole, neutral molecule or atom of the gas. The cells were quenched by a learned potential, or built by bond switching with an assumed chemistry, and then relaxed by DFT. A learned potential proposed the sites and paths, with N₂ standing in for O₂ and NO, and r²SCAN+rVV10 converged those that decide. The other methods are single points at its structures, and r²SCAN alone lacks long-range dispersion. There is no zero-point or thermal term. Only the whole gas is followed. One that reacts with a film may be held more tightly, or pass through in another form, which these values leave out. r²SCAN+rVV10's medians, with zero-point energy, were compared with measurements by marks that were set beforehand. For He, Ne, H₂, O₂, Ar and N₂ in plain, melt-quenched amorphous SiO₂ they're 0.07 eV from silica glass's heats of solution on average, and five bind too strongly. That passes the mark of 0.1 eV, but is 64% of their mean size, so it shows little more than that they're small. SiO₂ of ordinary density that was built by bond switching does the same. No other member was checked."], "members": [{"member": "He", "note": "In 5 of 5 cells, r²SCAN+rVV10 gives -0.06, -0.02, -0.05, -0.06 and -0.04.", "r²SCAN+rVV10": -0.05, "PBE0-D3(BJ)": -0.05, "r²SCAN": 0.0}, {"member": "Ne", "note": "In 5 of 5 cells, r²SCAN+rVV10 gives -0.18, -0.14, -0.19, -0.18 and -0.17. Doubts: the film settled round the gas.", "r²SCAN+rVV10": -0.18, "rev-vdW-DF2": -0.13, "PBE0-D3(BJ)": -0.09, "r²SCAN": -0.07}, {"member": "Ar", "note": "In 5 of 5 cells, r²SCAN+rVV10 gives -0.28, 0.06, -0.28, -0.37 and -0.23. Doubts: the film settled round the gas.", "r²SCAN+rVV10": -0.28, "rev-vdW-DF2": -0.24, "PBE0-D3(BJ)": -0.19, "r²SCAN": -0.01}, {"member": "Kr", "note": "In 5 of 5 cells, r²SCAN+rVV10 gives -0.27, 0.28, -0.27, -0.43 and 0.03.", "r²SCAN+rVV10": -0.27, "rev-vdW-DF2": -0.24, "PBE0-D3(BJ)": -0.2, "r²SCAN": 0.08}, {"member": "Xe", "note": "In 5 of 5 cells, r²SCAN+rVV10 gives -0.16, 0.78, -0.14, -0.45 and 0.36.", "r²SCAN+rVV10": -0.14, "rev-vdW-DF2": -0.12, "PBE0-D3(BJ)": -0.14, "r²SCAN": 0.34}, {"member": "H₂", "note": "In 5 of 5 cells, r²SCAN+rVV10 gives -0.18, -0.13, -0.16, -0.19 and -0.16. Doubts: the gas sometimes reacted with the film in the learned potential.", "r²SCAN+rVV10": -0.16, "rev-vdW-DF2": -0.18, "PBE0-D3(BJ)": -0.16, "r²SCAN": -0.05}, {"member": "HF", "note": "In 5 of 5 cells, r²SCAN+rVV10 gives -0.67, -0.62, -0.65, -0.78 and -0.66. Doubts: the gas sometimes reacted with the film in DFT, and often in the learned potential.", "r²SCAN+rVV10": -0.66, "rev-vdW-DF2": -0.6, "PBE0-D3(BJ)": -0.53, "r²SCAN": -0.48}, {"member": "NH₃", "note": "In 5 of 5 cells, r²SCAN+rVV10 gives -2.88, -1.27, -1.44, -1.56 and -3.25. Doubts: the gas sometimes reacted with the film in the learned potential; the film settled round the gas.", "r²SCAN+rVV10": -1.56, "rev-vdW-DF2": -1.64, "PBE0-D3(BJ)": -1.57, "r²SCAN": -1.25}, {"member": "N₂", "note": "In 5 of 5 cells, r²SCAN+rVV10 gives -0.34, 0.04, -0.30, -0.40 and -0.14. Doubts: the gas sometimes reacted with the film in the learned potential.", "r²SCAN+rVV10": -0.3, "rev-vdW-DF2": -0.27, "PBE0-D3(BJ)": -0.24, "r²SCAN": 0.0}, {"member": "HCl", "note": "In 5 of 5 cells, r²SCAN+rVV10 gives -0.62, -0.22, -0.43, -0.67 and -0.15. Doubts: the gas often reacted with the film in DFT.", "r²SCAN+rVV10": -0.43, "rev-vdW-DF2": -0.39, "PBE0-D3(BJ)": -0.37, "r²SCAN": -0.08}, {"member": "Cl₂", "note": "In 5 of 5 cells, r²SCAN+rVV10 gives -0.62, 0.49, -0.78, -0.85 and 0.01. Doubts: the gas often reacted with the film in the learned potential.", "r²SCAN+rVV10": -0.62, "rev-vdW-DF2": -0.63, "r²SCAN": -0.03}]}, {"quantity": "the barrier to permeation, which is the highest energy on the lowest endless path minus the free gas's, in eV", "methods_and_checks": ["Plane-wave PAW DFT in VASP 6.6.1, at Γ, as medians over up to five periodic amorphous cells of about 100 to 150 atoms, each with one whole, neutral molecule or atom of the gas. The cells were quenched by a learned potential, or built by bond switching with an assumed chemistry, and then relaxed by DFT. A learned potential proposed the sites and paths, with N₂ standing in for O₂ and NO, and r²SCAN+rVV10 converged those that decide. The other methods are single points at its structures, and r²SCAN alone lacks long-range dispersion. There is no zero-point or thermal term. Only the whole gas is followed. One that reacts with a film may be held more tightly, or pass through in another form, which these values leave out. r²SCAN+rVV10's medians, with zero-point energy, were compared with measurements by marks that were set beforehand. Plain, melt-quenched amorphous SiO₂ passes, against silica glass. For He, Ne, H₂, O₂, Ar and N₂ the barriers to diffusion are off by 0.11 eV (14%) on average, and the permeabilities, at 200 to 1,000 °C, by a factor of 5. With Kr too, the permeabilities' activation energies are off by 0.16 eV (19%). Ar's barriers are too high, and O₂'s and N₂'s too low. SiO₂ of ordinary density that was built by bond switching is too open: its permeabilities are about 30 times too high, and their activation energies just miss their mark of 25%. A looser set of four barriers to diffusion, whose real films may differ from these cells, is off by 44%, and misses its mark of 35%. He's in amorphous ZrSiO₄ is within 1%, and water's is too low by under 10% in SiO₂ and by about a quarter in porous SiCOH, but H₂'s in hydrogenated carbon is six times too high. Against membranes that probably have pores or defects, with no mark, the activation energies of He and H₂ in SiC:H are six to eight times too high, and in the most methylated SiCOH, He's is about 20% too high and CO₂'s a third of the measured one. So a deposited film may pass a gas far more easily than these cells do. No other member was checked."], "members": [{"member": "He", "rev-vdW-DF2": 0.92, "PBE0-D3(BJ)": 1.01}, {"member": "Ne", "note": "In 5 of 5 cells, r²SCAN+rVV10 gives 1.56, 0.63, 2.96, 1.94 and 0.48. Doubts: the film settled round the gas.", "r²SCAN+rVV10": 1.56, "rev-vdW-DF2": 1.53, "PBE0-D3(BJ)": 1.72, "r²SCAN": 1.71}, {"member": "Ar", "note": "In 5 of 5 cells, r²SCAN+rVV10 gives 4.34, 2.00, 3.42, 4.38 and 1.52. Doubts: the film settled round the gas; a cell's value may be too low.", "r²SCAN+rVV10": 3.42, "rev-vdW-DF2": 3.35, "PBE0-D3(BJ)": 3.27, "r²SCAN": 3.7}, {"member": "Kr", "note": "In 5 of 5 cells, r²SCAN+rVV10 gives 4.69, 2.72, 6.45, 5.94 and 2.08.", "r²SCAN+rVV10": 4.69, "rev-vdW-DF2": 4.34, "PBE0-D3(BJ)": 4.63, "r²SCAN": 5.07}, {"member": "Xe", "note": "In 5 of 5 cells, r²SCAN+rVV10 gives 6.48, 4.32, 4.78, 7.59 and 3.39.", "r²SCAN+rVV10": 4.78, "rev-vdW-DF2": 4.63, "PBE0-D3(BJ)": 4.28, "r²SCAN": 5.23}, {"member": "H₂", "note": "In 5 of 5 cells, r²SCAN+rVV10 gives 1.35, 0.50, 2.21, 1.51 and 0.46. Doubts: the gas sometimes reacted with the film in DFT; in DFT the gas reacts on its path.", "r²SCAN+rVV10": 1.35, "rev-vdW-DF2": 1.19, "PBE0-D3(BJ)": 1.29, "r²SCAN": 1.48}, {"member": "HF", "note": "In 2 of 5 cells, r²SCAN+rVV10 gives 2.27 and 0.06. Doubts: the gas sometimes reacted with the film in DFT, and often in the learned potential; the cells with no path may be the higher ones; in DFT the gas reacts on its path.", "rev-vdW-DF2": 1.25, "PBE0-D3(BJ)": 1.29, "r²SCAN": 1.35}, {"member": "NH₃", "note": "In 5 of 5 cells, r²SCAN+rVV10 gives 2.38, 1.40, 2.99, 3.12 and 0.46. Doubts: the gas sometimes reacted with the film in the learned potential; a lower path may have been missed; a cell's value is only a lower bound; a cell's value may be too low; the film settled round the gas.", "r²SCAN+rVV10": 2.38, "rev-vdW-DF2": 2.34, "PBE0-D3(BJ)": 2.34, "r²SCAN": 2.69}, {"member": "N₂", "note": "Doubts: the gas sometimes reacted with the film in DFT; the cells with no path may be the higher ones.", "r²SCAN+rVV10": 1.6, "rev-vdW-DF2": 1.65, "PBE0-D3(BJ)": 1.67, "r²SCAN": 1.91}]}, {"quantity": "the barrier to diffusion, which is the highest energy on the lowest endless path minus the lowest site's, in eV", "methods_and_checks": ["Plane-wave PAW DFT in VASP 6.6.1, at Γ, as medians over up to five periodic amorphous cells of about 100 to 150 atoms, each with one whole, neutral molecule or atom of the gas. The cells were quenched by a learned potential, or built by bond switching with an assumed chemistry, and then relaxed by DFT. A learned potential proposed the sites and paths, with N₂ standing in for O₂ and NO, and r²SCAN+rVV10 converged those that decide. The other methods are single points at its structures, and r²SCAN alone lacks long-range dispersion. There is no zero-point or thermal term. Only the whole gas is followed. One that reacts with a film may be held more tightly, or pass through in another form, which these values leave out. r²SCAN+rVV10's medians, with zero-point energy, were compared with measurements by marks that were set beforehand. Plain, melt-quenched amorphous SiO₂ passes, against silica glass. For He, Ne, H₂, O₂, Ar and N₂ the barriers to diffusion are off by 0.11 eV (14%) on average, and the permeabilities, at 200 to 1,000 °C, by a factor of 5. With Kr too, the permeabilities' activation energies are off by 0.16 eV (19%). Ar's barriers are too high, and O₂'s and N₂'s too low. SiO₂ of ordinary density that was built by bond switching is too open: its permeabilities are about 30 times too high, and their activation energies just miss their mark of 25%. A looser set of four barriers to diffusion, whose real films may differ from these cells, is off by 44%, and misses its mark of 35%. He's in amorphous ZrSiO₄ is within 1%, and water's is too low by under 10% in SiO₂ and by about a quarter in porous SiCOH, but H₂'s in hydrogenated carbon is six times too high. Against membranes that probably have pores or defects, with no mark, the activation energies of He and H₂ in SiC:H are six to eight times too high, and in the most methylated SiCOH, He's is about 20% too high and CO₂'s a third of the measured one. So a deposited film may pass a gas far more easily than these cells do. No other member was checked."], "members": [{"member": "He", "rev-vdW-DF2": 0.99, "PBE0-D3(BJ)": 1.07}, {"member": "Ne", "note": "In 5 of 5 cells, r²SCAN+rVV10 gives 1.75, 0.77, 3.15, 2.12 and 0.65. Doubts: the film settled round the gas.", "r²SCAN+rVV10": 1.75, "rev-vdW-DF2": 1.66, "r²SCAN": 1.79}, {"member": "Ar", "note": "In 5 of 5 cells, r²SCAN+rVV10 gives 4.62, 1.94, 3.69, 4.74 and 1.76. Doubts: the film settled round the gas; a cell's value may be too low.", "r²SCAN+rVV10": 3.69, "rev-vdW-DF2": 3.59, "PBE0-D3(BJ)": 3.47, "r²SCAN": 3.71}, {"member": "Kr", "note": "In 5 of 5 cells, r²SCAN+rVV10 gives 4.96, 2.44, 6.71, 6.37 and 2.05.", "r²SCAN+rVV10": 4.96, "rev-vdW-DF2": 4.6, "PBE0-D3(BJ)": 4.83, "r²SCAN": 4.99}, {"member": "Xe", "note": "In 5 of 5 cells, r²SCAN+rVV10 gives 6.64, 3.55, 4.93, 8.04 and 3.04.", "r²SCAN+rVV10": 4.93, "rev-vdW-DF2": 4.74, "PBE0-D3(BJ)": 4.43, "r²SCAN": 4.89}, {"member": "H₂", "note": "In 5 of 5 cells, r²SCAN+rVV10 gives 1.53, 0.63, 2.38, 1.70 and 0.62. Doubts: the gas sometimes reacted with the film in DFT; in DFT the gas reacts on its path.", "r²SCAN+rVV10": 1.53, "rev-vdW-DF2": 1.38, "PBE0-D3(BJ)": 1.47, "r²SCAN": 1.55}, {"member": "HF", "note": "In 2 of 5 cells, r²SCAN+rVV10 gives 2.89 and 0.72. Doubts: the gas sometimes reacted with the film in DFT, and often in the learned potential; the cells with no path may be the higher ones; in DFT the gas reacts on its path.", "rev-vdW-DF2": 1.79, "PBE0-D3(BJ)": 1.75}, {"member": "NH₃", "note": "In 5 of 5 cells, r²SCAN+rVV10 gives 5.26, 2.66, 4.43, 4.68 and 3.70. Doubts: the gas sometimes reacted with the film in the learned potential; a lower path may have been missed; a cell's value is only a lower bound; a cell's value may be too low; the film settled round the gas.", "r²SCAN+rVV10": 4.43, "rev-vdW-DF2": 4.26, "PBE0-D3(BJ)": 4.24, "r²SCAN": 4.44}, {"member": "N₂", "note": "In 3 of 5 cells, r²SCAN+rVV10 gives 1.56, 5.92 and 1.31. Doubts: the gas sometimes reacted with the film in DFT; the cells with no path may be the higher ones.", "r²SCAN+rVV10": 1.56, "rev-vdW-DF2": 1.55, "PBE0-D3(BJ)": 1.56, "r²SCAN": 1.54}]}]}